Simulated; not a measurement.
{"formula": "LaScIn", "space_group": "P4/nmm", "property": "Bader charges", "method": {"name": "r²SCAN, with Bader's analysis of the density", "program": "our DFT code", "known_error": "In our tests on over 100 crystals, our DFT code's and VASP's mean charges of an element differed by 0.01 e in the median, and by about 0.3 e at most, in perchlorates, where our DFT code's match a calculation with all the electrons."}, "notes": ["A Bader charge is not an oxidation state: in a salt it's usually smaller, and in an alloy it also counts how the atoms share the space.", "Our own script averages the atoms' charges, and gives any maximum of the density on a bond between two like atoms of a non-metal or metalloid to those atoms.", "Electrons between the atoms, as in an electride, count as an atom's unless the density has a maximum there.", "The remaining notes are on the crystal's structure and ground state.", "r²SCAN can give a metal moments that are too large, or that the real one lacks, and can choose the wrong order."], "structure": {"origin_choice": 2, "cell": {"a": 4.77, "c": 7.949}, "sites": [["La", "2c", 0.25, 0.25, 0.3452], ["Sc", "2a", 0.75, 0.25, 0], ["In", "2c", 0.25, 0.25, 0.7678]], "relaxed_in": "r²SCAN", "starting_structure": "a calculated one from the Alexandria database"}, "values": {"mean_charges_e": {"La": 1.16, "Sc": 1.21, "In": -2.37}, "mean_basin_volumes_Å3": {"La": 29.6, "Sc": 15.4, "In": 45.4}}, "ground_state": {"method": "r²SCAN", "program": "our DFT code", "energy_above_hull_meV_per_atom": 6, "magnetic_order": "ferromagnetic"}, "run_times": {"this_property": ["Our DFT code, r²SCAN single point with Bader charges (6 atoms, 512 k-points, spin-polarised): 64 s on 4 vCPUs (AMD EPYC)."]}}